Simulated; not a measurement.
{"formula": "Na3V(AsO4)(CO3)", "space_group": "P2_1/m", "property": "Bader charges", "method": {"name": "r²SCAN+U (U = 1 eV on V), with Bader's analysis of the density", "program": "our DFT code", "known_error": "In our tests on over 100 crystals, our DFT code's and VASP's mean charges of an element differed by 0.01 e in the median, and by about 0.3 e at most, in perchlorates, where our DFT code's match a calculation with all the electrons."}, "notes": ["Sites are numbered by element in the order of the structure's list, and are given only where an element's atoms differ by 0.05 e or more.", "A Bader charge is not an oxidation state: in a salt it's usually smaller, and in an alloy it also counts how the atoms share the space.", "Our own script averages the atoms' charges, and gives any maximum of the density on a bond between two like atoms of a non-metal or metalloid to those atoms.", "The remaining notes are on the crystal's structure and ground state.", "In our tests on oxides, the gap in r²SCAN with a U missed measured ones by 0.5 eV on average, and was about as often too wide as too narrow.", "r²SCAN+U can choose the wrong magnetic order, or give one to a crystal that really has none."], "values": {"mean_charges_e": {"Na": 0.89, "V": 1.55, "C": 2.33, "As": 2.79, "O": -1.33}, "charges_of_unlike_sites_e": {"O1": -1.31, "O2": -1.34, "O3": -1.32, "O4": -1.37, "O5": -1.33, "O6": -1.33}, "mean_basin_volumes_Å3": {"Na": 8.6, "V": 10.8, "C": 3.6, "As": 7.8, "O": 16.1}}, "structure": {"cell": {"a": 5.191, "b": 6.874, "c": 9.029, "beta": 91.08}, "sites": [["Na", "2e", 0.2273, 0.25, 0.0808], ["Na", "4f", 0.2518, 0.5062, 0.7375], ["V", "2e", 0.7787, 0.25, 0.662], ["C", "2e", 0.7139, 0.25, 0.9445], ["As", "2e", 0.2936, 0.25, 0.4133], ["O", "2e", 0.1558, 0.25, 0.5805], ["O", "2e", 0.5137, 0.25, 0.8566], ["O", "2e", 0.6183, 0.25, 0.441], ["O", "2e", 0.6913, 0.25, 0.0852], ["O", "2e", 0.9383, 0.25, 0.8846], ["O", "4f", 0.211, 0.0572, 0.3052]], "relaxed_in": "r²SCAN+U (U = 1 eV on V)", "starting_structure": "a calculated one from the Materials Project"}, "ground_state": {"method": "r²SCAN+U", "program": "our DFT code", "energy_above_hull_meV_per_atom": 57, "magnetic_order": "antiferromagnetic"}, "run_times": {"this_property": ["Our DFT code, r²SCAN+U single point with Bader charges (52 atoms, 64 k-points, spin-polarised): 1.7 min on 16 vCPUs (Intel Xeon)."]}}